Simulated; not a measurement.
{"formula": "Ga4AlSb5", "space_group": "R3m", "property": "point defect", "of": {"defect": "Sb on Ga's site", "site": ["Ga", "3a", 0, 0, 0]}, "method": {"name": "r²SCAN+rVV10 supercell at one k-point, searched from several starting structures in PBEsol, corrected for its size, and set against HSE06's band edges", "program": "VASP 6.6.1, with our DFT code for the band edges and the permittivity, and pydefect 0.10.1 for the correction", "known_error": "This sort of defect wasn't checked systematically, but donors' levels deeper than 0.1 eV were 0.4 eV from measured ones on average, and anion vacancies' 0.6 eV; formation energies were 0.5 eV off for Schottky and Frenkel pairs, nearly all in halides, and a like calculation of neutral oxygen vacancies was 0.8 eV off."}, "notes": ["Charges from +2 to 0 were calculated, in a supercell of 70 atoms whose images lie 11.4 Å apart. There, at one mean-value k-point, away from Γ, VASP relaxed 14 defect structures with PBEsol, and then, with r²SCAN+rVV10, the best at each charge that the defect held. A relaxation stops, often at its first step in the second functional, once it is predicted to gain under 4 meV more in the first or 8 meV in the second, and that gain is counted. One that runs out of steps may have up to 50 meV left. The size correction (after Kumagai and Oba) uses a static permittivity of 15.0 to 15.2 by axis. Of three sites it is on the one that is lowest at a charge of +2, by 0.00 and 0.02 eV in PBEsol. Its other charges were started only there, and on another site its levels may differ. Of the four sites that Ga has, only three were calculated.", "Only the nearest neighbours are listed, so longer bonds may be left out.", "The remaining notes are on the crystal's structure and ground state.", "Without spin–orbit coupling, a narrow gap in r²SCAN+rVV10 of a compound of Sb, Te, Hg or Tl can be too wide as well as too narrow.", "With spin–orbit coupling a gap in r²SCAN+rVV10 is usually too narrow, so it needn't be nearer the real one than the gap without."], "caution": "Some of these results are doubtful; see the notes after them.", "values": {"host_band_gap_eV": 0.96, "stable_charges": [2, 1, 0], "further_charges_may_be_stable": true, "transition_levels": [{"charges": "+2/+1", "above_valence_band_eV": 0.22, "below_conduction_band_eV": 0.74}, {"charges": "+1/0", "above_valence_band_eV": 0.82, "below_conduction_band_eV": 0.14}], "formation_energy_with_fermi_level_at_valence_band_top_eV": {"+2": 0.77, "+1": 0.99, "0": 1.82}, "formation_energy_with_fermi_level_in_mid_gap_eV": 1.47, "growth_for_these_energies": {"favours_the_defect": "most", "chemical_potentials_from_elements_at_0_K_eV": {"Sb": 0.0, "Ga": -0.41}, "in_equilibrium_with": ["elemental Sb", "solid GaSb from the Materials Project"]}, "opposite_growth": {"chemical_potentials_from_elements_at_0_K_eV": {"Sb": -0.41, "Ga": 0.0}, "in_equilibrium_with": ["elemental Ga", "solid GaSb from the Materials Project"], "adds_to_formation_energy_eV": 0.83}, "unpaired_electrons": {"+2": 0, "+1": 1, "0": 0}, "capture_of_a_carrier": {"charge_before": 2, "captures": "electron", "zero_phonon_line_eV": 0.74, "relaxation_energy_eV": 0.1, "mean_phonon_energy_meV": 19, "huang_rhys_factor": 5.1, "classical_barrier_to_nonradiative_capture_eV": 1.09, "emission_peak_if_radiative_eV": 0.65, "emission_width_at_300_K_eV": 0.17}}, "structure": {"cell": {"a": 4.325, "c": 52.961}, "sites": [["Ga", "3a", 0, 0, 0], ["Ga", "3a", 0, 0, 0.2004], ["Ga", "3a", 0, 0, 0.3998], ["Ga", "3a", 0, 0, 0.6002], ["Al", "3a", 0, 0, 0.8], ["Sb", "3a", 0, 0, 0.0499], ["Sb", "3a", 0, 0, 0.2503], ["Sb", "3a", 0, 0, 0.4498], ["Sb", "3a", 0, 0, 0.6501], ["Sb", "3a", 0, 0, 0.8504]], "relaxed_in": "r²SCAN+rVV10", "starting_structure": "a guess, made by putting other elements into another crystal's structure, and relaxing or resizing it with learned potentials"}, "ground_state": {"method": "r²SCAN+rVV10", "program": "our DFT code", "energy_above_hull_meV_per_atom": 1, "magnetic_order": "none"}, "notes_on_the_results": {"notes": ["Aligned by the mean electrostatic potential, HSE06's valence-band top lies 0.15 eV below r²SCAN+rVV10's, and its conduction-band bottom 0.21 eV above r²SCAN+rVV10's, whose gap is 0.60 eV with the supercell's settings. These values leave out spin–orbit coupling, which narrows the ground state's gap by 0.21 eV. Unless it is said below, a deep level stays put while those edges move, so its depth changes by that edge's shift.", "At a charge of +2, it has 4 Sb at 2.83 to 2.85 Å, where Ga had 4 Sb at 2.65 Å. At a charge of +1, with one unpaired electron and 69% of the atoms' spin on five Sb, it has 4 Sb at 2.87 to 2.90 Å, where Ga had 4 Sb at 2.65 Å. At a charge of 0, it has 3 Sb at 2.80 Å and 3 Ga at 3.29 to 3.32 Å, where Ga had 4 Sb at 2.65 Å (of which 1 Sb is now 3.87 Å away), and lies 1.6 Å off the site.", "At a charge of +2 the defect can capture an electron from the conduction-band bottom, which frees 0.74 eV. The atoms then move, by 1.8 amu^½ Å in mass-weighted distance, and give 0.10 eV to phonons, so the emission peaks at 0.65 eV. By the forces that set off that motion, the phonons' mean energy is 19 meV, and so the Huang–Rhys factor is 5.1. That makes the band 0.10 eV wide at half its height in the cold, and 0.17 eV at 300 K. The two states' parabolas cross 1.1 eV up, which is the classical barrier to capture without light. Any error in HSE06's gap passes into these energies. Stiff modes rule the phonons' mean energy, so the Huang–Rhys factor is a lower bound. In our tests in GaN, this method's emission peaks were 0.15 to 0.9 eV too low.", "No run was made at a negative charge, since the search stops where PBEsol shows no level of the defect's own for more electrons, so such a state isn't ruled out. That near the valence-band top, and at so high a charge, (+2/+1) may not lie in the gap at all, given the error of the correction for the cell's size. Not every starting structure settled in the search for a distortion that traps an electron at a charge of +2, so a lower state at a charge of +1 may have been missed."]}, "run_times": {"this_property": ["Our DFT code, r²SCAN single point, 2 runs (10 atoms): 9 s (49 k-points) and 15 s (169 k-points) on 4 vCPUs (AMD EPYC).", "Our DFT code, r²SCAN single point with band energies, 3 runs (10 atoms, 100 k-points): from 14 s (bands at 7 k-points) to 27 s (bands at 55 k-points) on 4 vCPUs (AMD EPYC), summing to 57 s.", "Our DFT code, HSE06 single point with band energies (10 atoms, 64 k-points, bands at 2 k-points): 2.0 min on 16 vCPUs (AMD EPYC).", "Our DFT code, r²SCAN DFPT Γ-point phonons, permittivity and Born charges with their ground state (10 atoms, 169 k-points, further k-points of its own for the field's response): 4.4 min on 16 vCPUs (AMD EPYC).", "pydefect, finite-size charge corrections, 13 runs: 2 to 3 s each on 4 vCPUs (AMD EPYC), summing to 30 s.", "Its runs, timed or not, include those on the perfect crystal, and any on an element, but not those behind its hull of competing phases."]}}